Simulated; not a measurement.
{"fragment": "CH2", "formula": "CH2", "covered_by": "(EtCp)*, 3 in the cell, or 1.9 a nm²", "abbreviations": {"EtCp": "ethylcyclopentadienyl, C7H9"}, "face": "Ir(111)", "about": "Part of a network of reactions for the thermal atomic layer deposition of Ir on itself. The slab was cut from the crystal at rev-vdW-DF2's lattice (a = 3.859 Å), and is 11.1 Å thick, with its lowest 67% of atoms held. In rev-vdW-DF2's tests of this slab with Cl, CO and an adatom, a finer k-mesh than the energies' moved an energy of adsorption by up to 0.02 eV (1.0%), a wider cell (where the site was the same) by 0.05 eV (2.3%), and more held layers by 0.06 eV (2.9%), where the percentages are of those energies' mean size.", "method": "Plane-wave PAW DFT in our DFT code. rev-vdW-DF2 made the structures and vibrations, from starts that learned potentials proposed, and r²SCAN+rVV10, optB88-vdW and RPBE are single points on those structures. optB88-vdW is close kin to rev-vdW-DF2, so their agreement shows little. RPBE has no dispersion, so it binds large fragments too weakly, to the slab and to each other. A star marks what is adsorbed. Energies are electronic, with no zero-point energy unless they say so. PET-MAD ran with D3 dispersion. The slab is Ir150, with its lowest 100 atoms held, in a cell of 1.61 nm² by 30 Å, with a dipole correction. Its k-mesh is 2×2 shifted for structures and 3×3 shifted for energies, which are extrapolated from a Gaussian smearing of 0.2 eV. Each energy had a search for lower electronic states. rev-vdW-DF2's also tested for a magnet, and the other methods have spin only where it found one. In a bond or a structure the slab's atoms are marked (s) and the layer's (l), and z is from the slab's highest atom under the layer alone. Atoms count as bonded within 1.22 times the sum of their covalent radii plus 0.1 Å, and hollows of different stacking aren't told apart. Wavenumbers are with the slab held still, so by the reduced mass the stretch of a bond to one of its atoms is too low, by up to about half where that atom is much the lighter. The layer is held still too, so the stretch of a heavy atom's bond to one of its light atoms can be several times too low. The layer's copies are spectators, and whatever the equation names is added to them. Every structure has that same count, which stay whole on the slab but are arranged anew, and its energy is taken against the layer alone, as its own search arranged it, which needn't be the lowest way. What is added can squeeze the spectators into the rest of a small cell, which can cost more than on a wide face at this coverage. Only a metal atom that is added, bare or in a complex, may bond to spectators, and not if one of its ligands is their like. Any other bond to one counts as another species, and so as another step. Whether such a layer would form, or last at a process's temperature, isn't tested here.", "the_layer_alone_in_rev-vdW-DF2": {"copies_by_their_bonds": {"C to 1 Ir (×5)": 3}}, "known_errors": ["Against 9 binding energies of H, O and small molecules on Ru, Rh and Ir, derived from measurements, the mean absolute error was 0.33 eV (29% of the mean size) in rev-vdW-DF2, 0.49 (43%) in r²SCAN+rVV10, 0.33 (29%) in optB88-vdW and 0.29 (25%) in RPBE. In rev-vdW-DF2, all of them were too strong. RPBE's error is mostly that of NH₃ and two alkanes, which it binds too weakly or not at all. In rev-vdW-DF2, 7 differences between them of over 0.2 eV (0.61 on average) were 25% off, and 100% had the right sign. So rev-vdW-DF2 missed our pass mark (0.2 eV and 25%, with differences under 50% off and 85% right in sign). Trends between faces are barely tested. No measured case had a halogen, a precursor or a large ligand, or was on Mo or a compound.", "That check is of clean faces. Among spectators only two values were checked, water's binding among O on Ru and CO's barrier to burning among O on Rh (with 0.44 of a layer, against the measured 0.5), and the mean absolute error was 0.18 eV (20% of the mean size) in rev-vdW-DF2, 0.33 (37%) in r²SCAN+rVV10, 0.18 (21%) in optB88-vdW and 0.27 (30%) in RPBE. These are too few for a pass.", "A lower arrangement may exist. A fragment that is no step's reactant has seldom had such a start.", "Of 161 random states and tops on covered faces, a search twice as long from another seed found one lower by over 0.1 eV for 29 (18%), by 1.12 eV at most, and only a higher one for 25. It found one for 1 of the 2 that had none.", "In 14 random cases with no spin in the narrower cells, VASP's r²SCAN+rVV10 gave the saddles' heights over their two ends within 0.008 eV of this program's on average (1.0% of their mean size), and 0.04 eV at worst."], "search": "The learned potential PET-MAD relaxed 73 starts, and then 32 changes to the lowest. Some were set aside, as a spectator broke up (12 starts); it broke up (3 starts); it bonded to a spectator (3 starts). Another learned potential relaxed the lowest again. DFT relaxed 4 of the proposed structures.", "reaction": "CH4(g) → CH2* + H2(g)", "its_energy_eV": {"covered": {"rev-vdW-DF2": 0.75, "r²SCAN+rVV10": 0.77, "optB88-vdW": 0.75, "RPBE": 1.15, "range": "0.40 eV, 47% of their mean size (0.02 eV without RPBE)", "signs": "agree"}, "clean": {"rev-vdW-DF2": 0.65, "r²SCAN+rVV10": 0.64, "optB88-vdW": 0.69, "RPBE": 1.12}}, "rise_from_the_clean_face_eV": {"rev-vdW-DF2": 0.1, "r²SCAN+rVV10": 0.13, "optB88-vdW": 0.06, "RPBE": 0.03, "range": "0.10 eV, of values near zero (0.07 eV without RPBE)", "signs": "too near zero to tell"}, "in_rev-vdW-DF2": {"bonded": "C to 2 Ir", "bonded_on_the_clean_face": "C to 2 Ir", "bonds_to_the_slab_Å": {"C1–Ir(s)": [2.08, 2.08]}, "own_bonds_Å": {"C1–H2": 1.1, "C1–H3": 1.1}, "bader_charge_e": -0.27, "bader_charges_e": {"C1": -0.29, "H2": 0.01, "H3": 0.0}, "work_function_eV": {"the_layer_alone": 3.85, "with_it": 3.82}, "wavenumbers_cm-1": "152 359 570 644 697 833 1337 2886 2951", "to_the_nearest_spectators_Å": ["H3–H(l) 2.56", "H3–H(l) 3.06", "C1–H(l) 3.89"], "structure_Å": "C1 0.00 0.00 1.45; H2 0.01 0.90 2.10; H3 0.00 -0.92 2.07; Ir(s) -1.35 0.07 -0.13; Ir(s) 1.35 0.04 -0.12; H(l) -0.56 -3.41 2.34; H(l) 1.95 -2.58 3.72; H(l) 3.75 -0.10 2.49"}, "notes": ["Some of the clean face's values are from a cell of another width."], "doubts": ["Some of these results are doubtful; see the notes after them."], "notes_on_the_results": {"doubts": ["In rev-vdW-DF2 1 of 4 starts of CH2* didn't stay as they were. The lowest of those became CH* + H*, 0.35 eV below the given state, which may be short-lived.", "In rev-vdW-DF2 1 of 2 starts of CH2* on the clean face didn't stay as they were. The lowest of those became CH* + H*, 0.62 eV below the given state, which may be short-lived."]}, "run_times": ["a search for a fragment's layers with the learned potential PET-MAD (262 atoms): 4,219 s on 16 vCPUs (AMD EPYC).", "anneals by molecular dynamics, and relaxations with a learned potential, and not DFT (198 atoms): 129 s on one shared H100.", "relaxations with a learned potential, and not DFT, 2 runs (198 to 201 atoms): 2 to 3 s each on one shared H100.", "rev-vdW-DF2 relaxation of a slab in our DFT code, 8 runs (198 to 201 atoms): 288 to 1,575 s each on 16 vCPUs (AMD EPYC, Intel Xeon).", "a run of our DFT code that needed more memory, 2 runs (198 atoms): 354 to 375 s each on 16 vCPUs (AMD EPYC).", "rev-vdW-DF2 single point on a slab in our DFT code, with a search for lower electronic states, 3 runs (198 to 201 atoms): 757 to 1,034 s each on 32 vCPUs (AMD EPYC).", "a search for a fragment's poses with the learned potential PET-MAD (153 atoms): 314 s on 16 vCPUs (Intel Xeon).", "a search for a fragment's poses among spectators with the learned potential PET-MAD (201 atoms): 745 s on 16 vCPUs (Intel Xeon).", "r²SCAN+rVV10 single point on a slab in our DFT code, with a search for lower electronic states (198 atoms): 1,107 s on 16 vCPUs (AMD EPYC).", "optB88-vdW single point on a slab in our DFT code, with a search for lower electronic states (198 atoms): 340 s on 16 vCPUs (AMD EPYC).", "RPBE single point on a slab in our DFT code, with a search for lower electronic states (198 atoms): 311 s on 16 vCPUs (AMD EPYC).", "rev-vdW-DF2 single point on a slab in our DFT code, with a search for lower electronic states (198 atoms): 130 s on 16 vCPUs (AMD EPYC).", "rev-vdW-DF2 force constants of an adsorbate by finite differences in our DFT code (201 atoms): 1,718 s on 16 vCPUs (AMD EPYC).", "r²SCAN+rVV10 single point on a slab in our DFT code, with a search for lower electronic states (201 atoms): 471 s on 32 vCPUs (AMD EPYC).", "optB88-vdW single point on a slab in our DFT code, with a search for lower electronic states (201 atoms): 128 s on 32 vCPUs (AMD EPYC).", "RPBE single point on a slab in our DFT code, with a search for lower electronic states (201 atoms): 103 s on 32 vCPUs (AMD EPYC)."]}